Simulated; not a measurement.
{"formula": "Cs2Li2TiTe4", "space_group": "C222", "property": "band gap", "method": {"name": "HSE06, without phonons or spin–orbit coupling, but for the values that name the coupling", "program": "dft", "known_error": "In our tests on 150 semiconductors to which it gave 1 to 4 eV, HSE06 missed the measured gap by 0.3 eV on average, and was up to about 1 eV too narrow in ionic ones."}, "notes": ["The change that spin–orbit coupling makes to the gap is from HSE06 made self-consistent with it.", "Coordinates of k are in the reciprocal axes of the conventional cell."], "values": {"band_gap_eV": 1.98, "gap_type": "indirect", "valence_top_at": "zone-boundary point k = (0, 0, 0.5)", "conduction_bottom_at": "zone-boundary point k = (0, 1, 0)", "least_direct_gap_eV": 2.1, "least_direct_gap_at": "zone-boundary point k = (0, 0, 0.5)", "band_gap_with_spin_orbit_eV": 1.95, "least_direct_gap_with_spin_orbit_eV": 2.07}, "structure": {"cell": {"a": 6.633, "b": 14.724, "c": 6.613}, "sites": [["Cs", "4k", 0.25, 0.25, 0.2655], ["Li", "2a", 0, 0, 0], ["Li", "2c", 0.5, 0, 0.5], ["Ti", "2b", 0, 0.5, 0], ["Te", "8l", 0.2311, 0.4, 0.7706]], "relaxed_in": "r²SCAN+rVV10", "starting_structure": "a calculated one, made by putting other elements into a structure from the Materials Project or the Crystallography Open Database and relaxing it with the learned potential PET-OMat"}, "ground_state": {"method": "r²SCAN+rVV10", "program": "dft", "energy_above_hull_meV_per_atom": 0, "band_gap_eV": 1.43, "band_gap_with_spin_orbit_eV": 1.4, "magnetic_order": "none"}, "run_times": {"this_property": ["HSE06 single point with band energies, 2 runs (9 atoms): 23 s (3×3×3 k-mesh, bands at 2 k-points) and 25 s (48 k-points, bands at 4 k-points) on 16 vCPUs (Intel Xeon).", "HSE06+SOC single point with band energies (9 atoms, 3×3×3 k-mesh, bands at 2 k-points): 4.7 min on 16 vCPUs (Intel Xeon).", "Together these used 88 vCPU-minutes."]}}